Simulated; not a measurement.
{"formula": "AlV2O4", "space_group": "I4_1/amd", "property": "lattice thermal conductivity", "of": {"temperature_K": 300}, "method": {"name": "harmonic phonons by finite displacements in r²SCAN+U", "program": "Our DFT code for the forces and phonopy 4.13 for the interpolation, with our own scripts for the force constants and sums", "known_error": "In our tests of r²SCAN, 11 of 136 crystals with a measured structure had an imaginary mode, and in 7 crystals whose lowest mode was at 20i to 73i cm⁻¹, VASP's lay within 9 cm⁻¹ of it."}, "notes": ["The electrons are smeared by 0.15 eV, which weakens any anomaly that comes from the Fermi surface.", "r²SCAN can invent an imaginary mode in a magnetic metal: in our test it gave a stable ferromagnet (hcp Co) a large one, in two programs.", "The k-points can move a metal's low modes far: in our tests a denser mesh raised one by half in one metal, and made a large imaginary one real in another.", "Wavevectors q are in the reciprocal axes of the conventional cell.", "The remaining notes are on the crystal's structure and ground state.", "r²SCAN+U can choose the wrong magnetic order, or give one to a crystal that really has none."], "caution": "Some of these results are doubtful; see the notes after them.", "structure": {"origin_choice": 2, "cell": {"a": 5.807, "c": 8.381}, "sites": [["Al", "4a", 0, 0.75, 0.125], ["V", "8d", 0, 0, 0.5], ["O", "16h", 0, -0.0014, 0.2494]], "relaxed_in": "r²SCAN+U (U = 1 eV on V)", "starting_structure": "a calculated one from the Materials Project"}, "values": {"conductivity_W_per_m_K": null}, "ground_state": {"method": "r²SCAN+U", "program": "our DFT code", "energy_above_hull_meV_per_atom": 0, "magnetic_order": "antiferromagnetic"}, "notes_on_the_results": {"notes": ["No conductivity was calculated, since the Boltzmann equation needs every phonon to be real.", "The imaginary modes weren't calculated again with more k-points, although too few can make one where the bands are steep.", "There are imaginary modes at 3 of the 4 wavevectors that were calculated. The lowest calculated mode is 275i cm⁻¹ at q = (1/2, 0, 1/2). It has 71% of its kinetic energy on V and 22% on O, and moves the atoms mostly perpendicular to c. V moves furthest. So the crystal, as calculated, would distort at 0 K.", "Its d or f orbitals are ordered, and how its modes split depends on which of their states the search found.", "The remaining notes are on the crystal's structure and ground state.", "The crystal comes out as a metal with its U, which suits insulators: a U favours moments, and an order of charges or orbitals that would open a gap can be missed."]}, "run_times": {"this_property": ["Our DFT code, r²SCAN+U single point, 35 runs (spin-polarised): from 14 s (14 atoms, 8×8×8 k-mesh) to 2.4 min (28 atoms, 256 k-points) on 16 vCPUs, summing to 51 min.", "phonopy, phonon spectrum and thermal properties from given force constants (14 atoms): 3 s on 4 vCPUs (Intel Xeon).", "phonopy, phonon density of states from given force constants (14 atoms): 2 s on 4 vCPUs (Intel Xeon).", "Together these used 14 vCPU-hours."]}}